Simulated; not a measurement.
{"formula": "Na2LiCaCl5", "space_group": "Cmc2_1", "property": "electric field gradients and quadrupole couplings", "method": {"name": "r²SCAN+rVV10", "program": "dft", "known_error": "In our tests on 74 crystals, 83 quadrupole couplings of various elements lay typically 10% from the measured ones, and within 25% four times in five, though small ones can be far off."}, "notes": ["The gradients are for atoms at rest. Vzz is the tensor's principal value of largest size. A coupling is the size of eQVzz/h, for the isotope's tabulated quadrupole moment Q (Stone, IAEA, INDC(NDS)-0833, 2021). A site's number counts its element's sites in the structure's order.", "The remaining notes are on the crystal's structure and ground state.", "The gap of a halide in r²SCAN+rVV10 is typically 25 to 35% too narrow, by our tests."], "caution": "Some of these results are doubtful; see the notes after them.", "structure": {"cell": {"a": 3.946, "b": 16.55, "c": 12.736}, "sites": [["Na", "4a", 0, 0.0816, 0], ["Na", "4a", 0, 0.1242, 0.3297], ["Li", "4a", 0, 0.4468, 0.2268], ["Ca", "4a", 0, 0.2154, 0.6221], ["Cl", "4a", 0, 0.0534, 0.6284], ["Cl", "4a", 0, 0.2993, 0.267], ["Cl", "4a", 0, 0.2761, 0.9755], ["Cl", "4a", 0, 0.3746, 0.6542], ["Cl", "4a", 0, 0.4958, 0.8897]], "relaxed_in": "r²SCAN+rVV10", "starting_structure": "a calculated one from the Alexandria database"}, "values": {"sites": {"Na1": {"Vzz_1e21_V_per_m2": 0.41, "asymmetry": 0.26, "isotope": "23Na", "quadrupole_coupling_size_MHz": 1.02, "highest_NQR_line_MHz": 0.515}, "Na2": {"Vzz_1e21_V_per_m2": 0.44, "asymmetry": 0.22, "isotope": "23Na", "quadrupole_coupling_size_MHz": 1.1, "highest_NQR_line_MHz": 0.556}, "Li": {"Vzz_1e21_V_per_m2": 0.095, "asymmetry": 0.64, "isotope": "7Li", "quadrupole_coupling_size_MHz": 0.092, "highest_NQR_line_MHz": 0.049}, "Ca": {"Vzz_1e21_V_per_m2": 0.69, "asymmetry": 0.89, "isotope": "43Ca", "quadrupole_coupling_size_MHz": 0.682, "highest_NQR_line_MHz": 0.134}, "Cl1": {"Vzz_1e21_V_per_m2": -0.92, "asymmetry": 0.04, "Vzz_axis": "at 58° to its shortest bond (to Li)", "isotope": "35Cl", "quadrupole_coupling_size_MHz": 1.81, "highest_NQR_line_MHz": 0.907}, "Cl2": {"Vzz_1e21_V_per_m2": 0.71, "asymmetry": 0.22, "Vzz_axis": "along b (towards a neighbouring Li)", "isotope": "35Cl", "quadrupole_coupling_size_MHz": 1.41, "highest_NQR_line_MHz": 0.712}, "Cl3": {"Vzz_1e21_V_per_m2": -2.4, "asymmetry": 0.19, "Vzz_axis": "at 64° to its shortest bond (to Ca)", "isotope": "35Cl", "quadrupole_coupling_size_MHz": 4.73, "highest_NQR_line_MHz": 2.38}, "Cl4": {"Vzz_1e21_V_per_m2": 1.2, "asymmetry": 0.19, "Vzz_axis": "at 74° to its shortest bond (to Ca)", "isotope": "35Cl", "quadrupole_coupling_size_MHz": 2.37, "highest_NQR_line_MHz": 1.19}, "Cl5": {"Vzz_1e21_V_per_m2": -1.58, "asymmetry": 0.09, "Vzz_axis": "towards a neighbouring Li", "isotope": "35Cl", "quadrupole_coupling_size_MHz": 3.12, "highest_NQR_line_MHz": 1.56}}}, "ground_state": {"method": "r²SCAN+rVV10", "program": "dft", "energy_above_hull_meV_per_atom": 49, "magnetic_order": "none"}, "notes_on_the_results": {"notes": ["By Löwdin's projections, Cl3's p orbital along the axis of Vzz holds 1.89 electrons, and the two across it 1.86 each on average; Cl4's p orbital along the axis of Vzz holds 1.90 electrons, and the two across it 1.89 each on average; Cl5's p orbital along the axis of Vzz holds 1.93 electrons, and the two across it 1.92 each on average. These counts move charge from anions to cations, so they compare only between sites with like neighbours, and to about 0.03 electron. In our tests an imbalance of under 0.2 electron followed the gradient poorly.", "Where the asymmetry is near 1, Vzz's sign and axis say little.", "The remaining notes are on the crystal's structure and ground state.", "The crystal's relaxation moved far from the starting structure."]}, "run_times": {"this_property": ["r²SCAN+rVV10 single point with electric field gradients (18 atoms, 120 k-points): 14 s on 16 vCPUs (Intel Xeon).", "r²SCAN+rVV10 single point (18 atoms, 120 k-points): 24 s on 16 vCPUs (Intel Xeon).", "Together these used 10 vCPU-minutes."]}}